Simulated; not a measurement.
{"series": "The Ga–Rh system: Hall coefficients", "what_changes": "the structure, and the share of Rh where the formulas differ", "about": "These values are gathered from the members' own records, and the series may have further members that aren't given here. A pair of members is compared in the methods that have both. The methods disagree on it if two put it in opposite orders, each by more than any stated margin, and it's otherwise too close to tell if one is within that margin. Signs are counted likewise. A percentage is null where the mean size is within the margin. Agreement between methods doesn't show that they're right.", "quantities": [{"quantity": "the mean weak-field Hall coefficient at 295 K, for equal mean free paths, in 1e-10 m³/C", "methods_and_checks": ["Plane-wave PAW DFT, on perfect crystals at zero pressure, some of which may really be disordered, or stable only at another pressure or temperature. The main method is r²SCAN. Every method takes the main one's 0 K lattice. The transport is semiclassical, and the scattering isn't calculated: all states are assumed to have equal paths. The mean is a third of the Hall tensor's trace, and is negative for electrons. Our Hall coefficients missed their lab check, which was fixed beforehand for equal paths. In 15 nonmagnetic compounds at room temperature, two of them silicides and none an aluminide, the main method's differed from the measured ones by a median 59%, with one sign wrong, and 5 of 14 elements' signs were wrong too. For equal times the compounds' differed by 57%, with no sign wrong. With the phonons' own scattering they differed by 39%, with no sign wrong, in the 14 that gave a value. Most of the measurements are of films or were read off figures, and three doubtful ones were left out. Other studies of three of our worst misses, which we looked for only afterwards, differ from those used by up to tenfold and lie nearer to ours, so these figures may overstate our errors up to twofold."], "members": [{"member": "Rh2Ga9 (P2_1/c)", "note": "In HSE06 the program warned of a possible lower state, with a gap or unpaired spins, though true metals can get that warning too. None was searched for.", "r²SCAN": 1.62, "PBEsol": 1.11, "LAK": 1.96, "HSE06": 2.05, "r²SCAN with spin–orbit coupling": 1.34}, {"member": "Rh2Ga9 (Pc)", "note": "In HSE06 the program warned of a possible lower state, with a gap or unpaired spins, though true metals can get that warning too. None was searched for. In r²SCAN its bands' parts of the mean Hall coefficient for equal paths nearly cancel, so unequal scattering could change even its sign.", "r²SCAN": -0.711, "PBEsol": 0.656, "LAK": -1.82, "HSE06": -0.286, "r²SCAN with spin–orbit coupling": -0.753}, {"member": "RhGa3 (Cmcm)", "r²SCAN": 2.29, "PBEsol": 2.35, "LAK": 1.91, "HSE06": 1.85, "r²SCAN with spin–orbit coupling": 2.28}, {"member": "RhGa3 (P4_2/mnm)", "note": "For a field along at least one axis, the Hall coefficient's sign depends on the scattering. In r²SCAN its bands' parts of the mean Hall coefficient for equal paths nearly cancel, so unequal scattering could change even its sign.", "r²SCAN": -3.37, "PBEsol": -2.22, "LAK": -5.41, "HSE06": -3.36, "r²SCAN with spin–orbit coupling": -3.78}, {"member": "Rh3Ga5 (P-1)", "note": "For a field along at least one axis, the Hall coefficient's sign depends on the scattering. In r²SCAN its bands' parts of the mean Hall coefficient for equal paths nearly cancel, so unequal scattering could change even its sign.", "r²SCAN": 0.174, "PBEsol": 0.433, "LAK": -1.12, "HSE06": 3.05, "r²SCAN with spin–orbit coupling": 1.28}, {"member": "RhGa (Pm-3m)", "note": "The mean Hall coefficient's sign depends on the scattering: r²SCAN's for equal paths is the opposite of that for equal times and the phonons' own scattering in r²SCAN, PBEsol and RPBE, and so may be wrong.", "r²SCAN": -2.21, "PBEsol": -2.14, "LAK": -2.25, "HSE06": -2.42, "r²SCAN with spin–orbit coupling": -2.21}], "agreement": {"margin": 0.05, "all methods": {"on_each_member's_sign": {"agree": 4, "disagree": 2}, "on_each_pair's_order": {"agree": 11, "disagree": 4}}, "PBEsol against r²SCAN": {"on_each_member's_sign": {"agree": 5, "disagree": 1}, "on_each_pair's_order": {"agree": 14, "disagree": 1}, "mean_difference": 0.399, "mean_absolute_difference_as_percent_of_the_mean_size": 32.9, "mean_absolute_difference_in_changes_between_members_as_percent_of_their_mean_size": 31.6}, "LAK against r²SCAN": {"on_each_member's_sign": {"agree": 5, "disagree": 1}, "on_each_pair's_order": {"agree": 14, "disagree": 0, "too_close_to_tell": 1}, "mean_difference": -0.754, "mean_absolute_difference_as_percent_of_the_mean_size": 50.1, "mean_absolute_difference_in_changes_between_members_as_percent_of_their_mean_size": 40.3}, "HSE06 against r²SCAN": {"on_each_member's_sign": {"agree": 6, "disagree": 0}, "on_each_pair's_order": {"agree": 12, "disagree": 3}, "mean_difference": 0.515, "mean_absolute_difference_as_percent_of_the_mean_size": 42.3, "mean_absolute_difference_in_changes_between_members_as_percent_of_their_mean_size": 46.5}, "r²SCAN with spin–orbit coupling against r²SCAN": {"on_each_member's_sign": {"agree": 6, "disagree": 0}, "on_each_pair's_order": {"agree": 15, "disagree": 0}, "mean_difference": 0.0607, "mean_absolute_difference_as_percent_of_the_mean_size": 17.8, "mean_absolute_difference_in_changes_between_members_as_percent_of_their_mean_size": 20.8}}}, {"quantity": "the mean weak-field Hall coefficient at 295 K, for equal relaxation times, in 1e-10 m³/C", "methods_and_checks": ["Plane-wave PAW DFT, on perfect crystals at zero pressure, some of which may really be disordered, or stable only at another pressure or temperature. The main method is r²SCAN. Every method takes the main one's 0 K lattice. The transport is semiclassical, and the scattering isn't calculated: all states are assumed to have equal times. The mean is a third of the Hall tensor's trace, and is negative for electrons. Our Hall coefficients missed their lab check, which was fixed beforehand for equal paths. In 15 nonmagnetic compounds at room temperature, two of them silicides and none an aluminide, the main method's differed from the measured ones by a median 59%, with one sign wrong, and 5 of 14 elements' signs were wrong too. For equal times the compounds' differed by 57%, with no sign wrong. With the phonons' own scattering they differed by 39%, with no sign wrong, in the 14 that gave a value. Most of the measurements are of films or were read off figures, and three doubtful ones were left out. Other studies of three of our worst misses, which we looked for only afterwards, differ from those used by up to tenfold and lie nearer to ours, so these figures may overstate our errors up to twofold."], "members": [{"member": "Rh2Ga9 (P2_1/c)", "note": "In HSE06 the program warned of a possible lower state, with a gap or unpaired spins, though true metals can get that warning too. None was searched for.", "r²SCAN": 2.31, "PBEsol": 2.33, "LAK": 2.23, "HSE06": 2.31, "r²SCAN with spin–orbit coupling": 2.14}, {"member": "Rh2Ga9 (Pc)", "note": "In HSE06 the program warned of a possible lower state, with a gap or unpaired spins, though true metals can get that warning too. None was searched for. In r²SCAN its bands' parts of the mean Hall coefficient for equal paths nearly cancel, so unequal scattering could change even its sign.", "r²SCAN": -1.59, "PBEsol": -0.291, "LAK": -1.93, "HSE06": -1.68, "r²SCAN with spin–orbit coupling": -1.47}, {"member": "RhGa3 (Cmcm)", "r²SCAN": 3.63, "PBEsol": 3.78, "LAK": 3.01, "HSE06": 2.75, "r²SCAN with spin–orbit coupling": 3.53}, {"member": "RhGa3 (P4_2/mnm)", "note": "For a field along at least one axis, the Hall coefficient's sign depends on the scattering. In r²SCAN its bands' parts of the mean Hall coefficient for equal paths nearly cancel, so unequal scattering could change even its sign.", "r²SCAN": -13.5, "PBEsol": -13.5, "LAK": -11.2, "HSE06": -12.3, "r²SCAN with spin–orbit coupling": -13.2}, {"member": "Rh3Ga5 (P-1)", "note": "For a field along at least one axis, the Hall coefficient's sign depends on the scattering. In r²SCAN its bands' parts of the mean Hall coefficient for equal paths nearly cancel, so unequal scattering could change even its sign.", "r²SCAN": 24.6, "PBEsol": 22.4, "LAK": 27.2, "HSE06": 35.3, "r²SCAN with spin–orbit coupling": 25.3}, {"member": "RhGa (Pm-3m)", "note": "The mean Hall coefficient's sign depends on the scattering: r²SCAN's for equal paths is the opposite of that for equal times and the phonons' own scattering in r²SCAN, PBEsol and RPBE, and so may be wrong.", "r²SCAN": 0.631, "PBEsol": 0.319, "LAK": 1.1, "HSE06": 0.748, "r²SCAN with spin–orbit coupling": 0.658}], "agreement": {"margin": 0.05, "all methods": {"on_each_member's_sign": {"agree": 6, "disagree": 0}, "on_each_pair's_order": {"agree": 15, "disagree": 0}}, "PBEsol against r²SCAN": {"on_each_member's_sign": {"agree": 6, "disagree": 0}, "on_each_pair's_order": {"agree": 15, "disagree": 0}, "mean_difference": -0.174, "mean_absolute_difference_as_percent_of_the_mean_size": 8.6, "mean_absolute_difference_in_changes_between_members_as_percent_of_their_mean_size": 9.1}, "LAK against r²SCAN": {"on_each_member's_sign": {"agree": 6, "disagree": 0}, "on_each_pair's_order": {"agree": 15, "disagree": 0}, "mean_difference": 0.721, "mean_absolute_difference_as_percent_of_the_mean_size": 13.9, "mean_absolute_difference_in_changes_between_members_as_percent_of_their_mean_size": 11.8}, "HSE06 against r²SCAN": {"on_each_member's_sign": {"agree": 6, "disagree": 0}, "on_each_pair's_order": {"agree": 15, "disagree": 0}, "mean_difference": 1.84, "mean_absolute_difference_as_percent_of_the_mean_size": 28.1, "mean_absolute_difference_in_changes_between_members_as_percent_of_their_mean_size": 29.8}, "r²SCAN with spin–orbit coupling against r²SCAN": {"on_each_member's_sign": {"agree": 6, "disagree": 0}, "on_each_pair's_order": {"agree": 15, "disagree": 0}, "mean_difference": 0.146, "mean_absolute_difference_as_percent_of_the_mean_size": 3.1, "mean_absolute_difference_in_changes_between_members_as_percent_of_their_mean_size": 2.7}}}, {"quantity": "the transverse magnetoresistance at 295 K, in 10 T and for a path of 10 nm, in %", "methods_and_checks": ["Plane-wave PAW DFT, on perfect crystals at zero pressure, some of which may really be disordered, or stable only at another pressure or temperature. The main method is r²SCAN. Every method takes the main one's 0 K lattice. The transport is semiclassical, and the scattering isn't calculated: all states are assumed to have equal paths. It's a mean over three axes at right angles, and has no lab check."], "members": [{"member": "Rh2Ga9 (P2_1/c)", "note": "In HSE06 the program warned of a possible lower state, with a gap or unpaired spins, though true metals can get that warning too. None was searched for.", "r²SCAN": 3.5, "PBEsol": 3.8, "LAK": 3.2, "HSE06": 3.3, "r²SCAN with spin–orbit coupling": 3.9}, {"member": "Rh2Ga9 (Pc)", "note": "In HSE06 the program warned of a possible lower state, with a gap or unpaired spins, though true metals can get that warning too. None was searched for.", "r²SCAN": 3.3, "PBEsol": 3.6, "LAK": 3.0, "HSE06": 3.0, "r²SCAN with spin–orbit coupling": 3.2}, {"member": "RhGa3 (Cmcm)", "r²SCAN": 1.1, "PBEsol": 1.1, "LAK": 1.1, "HSE06": 1.1, "r²SCAN with spin–orbit coupling": 1.7}, {"member": "RhGa3 (P4_2/mnm)", "r²SCAN": 2.4, "PBEsol": 2.3, "LAK": 2.2, "HSE06": 2.4, "r²SCAN with spin–orbit coupling": 2.6}, {"member": "Rh3Ga5 (P-1)", "r²SCAN": 2.4, "PBEsol": 2.3, "LAK": 2.4, "HSE06": 2.3, "r²SCAN with spin–orbit coupling": 2.2}, {"member": "RhGa (Pm-3m)", "r²SCAN": 0.48, "PBEsol": 0.47, "LAK": 0.48, "HSE06": 0.47, "r²SCAN with spin–orbit coupling": 0.46}], "agreement": {"margin": 0.01, "all methods": {"on_each_member's_sign": {"agree": 6, "disagree": 0}, "on_each_pair's_order": {"agree": 14, "disagree": 1}}, "PBEsol against r²SCAN": {"on_each_member's_sign": {"agree": 6, "disagree": 0}, "on_each_pair's_order": {"agree": 14, "disagree": 0, "too_close_to_tell": 1}, "mean_difference": 0.065, "mean_absolute_difference_as_percent_of_the_mean_size": 6.1, "mean_absolute_difference_in_changes_between_members_as_percent_of_their_mean_size": 14.8}, "LAK against r²SCAN": {"on_each_member's_sign": {"agree": 6, "disagree": 0}, "on_each_pair's_order": {"agree": 14, "disagree": 0, "too_close_to_tell": 1}, "mean_difference": -0.133, "mean_absolute_difference_as_percent_of_the_mean_size": 6.1, "mean_absolute_difference_in_changes_between_members_as_percent_of_their_mean_size": 12.0}, "HSE06 against r²SCAN": {"on_each_member's_sign": {"agree": 6, "disagree": 0}, "on_each_pair's_order": {"agree": 14, "disagree": 0, "too_close_to_tell": 1}, "mean_difference": -0.102, "mean_absolute_difference_as_percent_of_the_mean_size": 4.6, "mean_absolute_difference_in_changes_between_members_as_percent_of_their_mean_size": 10.1}, "r²SCAN with spin–orbit coupling against r²SCAN": {"on_each_member's_sign": {"agree": 6, "disagree": 0}, "on_each_pair's_order": {"agree": 14, "disagree": 0, "too_close_to_tell": 1}, "mean_difference": 0.147, "mean_absolute_difference_as_percent_of_the_mean_size": 11.5, "mean_absolute_difference_in_changes_between_members_as_percent_of_their_mean_size": 26.4}}}, {"quantity": "the mean weak-field Hall coefficient at 295 K, for the phonons' own scattering, in 1e-10 m³/C", "methods_and_checks": ["Plane-wave PAW DFT, on perfect crystals at zero pressure, some of which may really be disordered, or stable only at another pressure or temperature. The main method is r²SCAN. The linearised Boltzmann equation was solved at 295 K, at each functional's own 0 K lattice and without spin–orbit coupling, with harmonic phonons and their couplings from density-functional perturbation theory. It leaves out thermal expansion, anharmonicity, defects and all other scattering. The mean is a third of the Hall tensor's trace, and is negative for electrons. Our Hall coefficients missed their lab check, which was fixed beforehand for equal paths. In 15 nonmagnetic compounds at room temperature, two of them silicides and none an aluminide, the main method's differed from the measured ones by a median 59%, with one sign wrong, and 5 of 14 elements' signs were wrong too. For equal times the compounds' differed by 57%, with no sign wrong. With the phonons' own scattering they differed by 39%, with no sign wrong, in the 14 that gave a value. Most of the measurements are of films or were read off figures, and three doubtful ones were left out. Other studies of three of our worst misses, which we looked for only afterwards, differ from those used by up to tenfold and lie nearer to ours, so these figures may overstate our errors up to twofold."], "members": [{"member": "RhGa3 (Cmcm)", "r²SCAN": 4.33}, {"member": "RhGa (Pm-3m)", "r²SCAN": 1.41, "PBEsol": 0.978, "RPBE": 0.771}]}]}